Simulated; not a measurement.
{"material": "amorphous Zr₅₅Ta₃₁Nb₇Ti₇ oxide", "nominal_atomic_percent": {"Nb": 2.19, "O": 68.65, "Ta": 9.72, "Ti": 2.19, "Zr": 17.24}, "how_its_cells_were_made": "The learned potential PET-MAD-S 1.6 cooled 6 melts of about 100 atoms (starting temperature 3700 to 4400 K) at 81 to 98 K/ps, with its pressure corrected to DFT's, to 45% of their starting temperature, and then to 300 K in a few ps. VASP, in r²SCAN+rVV10 without spin, then relaxed each glass's atoms and volume at 0 K. Springs kept the hot anions from pairing. So fast a quench leaves more disorder than a real glass has, and the composition may really crystallise or unmix.", "cell": "Number 4 of 6. One cell's values scatter about the glass's.", "atoms_in_the_cell": {"Nb": 2, "O": 70, "Ta": 10, "Ti": 2, "Zr": 18}, "structure": {"method": "A learned potential's quench, last relaxed in r²SCAN+rVV10 by our DFT code.", "cubic_cell_side_angstrom": 10.855, "positions_angstrom": {"Nb": [[6.11, 5.78, 7.44], [9.71, 5.61, 3.84]], "O": [[2.22, 0.47, 5.37], [10.42, 4.22, 7.26], [9.04, 7.74, 8.29], [3.6, 0.53, 10.77], [6.04, 4.52, 8.98], [3.92, 4.35, 10.74], [7.81, 3.98, 10.84], [2.89, 5.65, 5.65], [1.62, 4.29, 1.09], [5.02, 1.99, 1.66], [8.81, 1.73, 8.85], [0.16, 10.29, 3.43], [9.08, 4.1, 4.76], [7.96, 6.08, 3.17], [6.25, 0.39, 8.22], [5.74, 5.92, 1.22], [7.26, 0.72, 3.05], [1.04, 10.47, 0.51], [4.89, 9.46, 9.16], [4.01, 2.38, 4.56], [2.66, 7.87, 7.68], [8.67, 8.92, 4.04], [9.89, 10.08, 9.47], [6.61, 7.79, 6.57], [9.04, 6.68, 5.53], [2.55, 9.61, 2.29], [3.99, 8.05, 0.86], [9.15, 10.11, 1.08], [0.56, 6.59, 6.23], [7.86, 7.87, 1.22], [3.49, 4.97, 3.11], [9.09, 1.43, 5.98], [3.92, 5.89, 8.25], [1.85, 6.88, 1.95], [0.51, 2.16, 3.92], [7.1, 2.86, 7.51], [3.87, 7.54, 3.47], [0.11, 7.93, 0.35], [1.46, 10.54, 8.11], [1.73, 8.52, 4.77], [2.39, 6.65, 10.46], [9.98, 4.93, 1.91], [5.78, 9.96, 1.35], [9.18, 6.3, 10.54], [4.93, 4.21, 6.76], [10.77, 7.24, 3.63], [6.15, 8.72, 3.56], [10.78, 9.66, 6.22], [3.85, 1.91, 7.42], [6.17, 3.42, 3.75], [6.03, 1.0, 5.47], [7.95, 5.45, 7.51], [2.48, 9.16, 9.92], [0.67, 4.73, 3.88], [8.25, 10.26, 7.19], [5.96, 7.18, 8.85], [0.49, 1.87, 7.11], [4.09, 9.97, 6.48], [2.4, 2.4, 9.61], [6.04, 5.81, 5.3], [0.47, 6.26, 8.67], [4.26, 0.02, 3.58], [2.07, 2.0, 2.04], [7.34, 9.47, 9.97], [5.3, 2.26, 9.81], [2.15, 4.18, 7.96], [7.39, 1.26, 10.81], [0.29, 1.36, 9.59], [10.2, 2.21, 1.35], [10.71, 4.04, 9.97]], "Ta": [[0.68, 3.07, 8.66], [0.48, 3.33, 2.28], [2.05, 6.05, 7.37], [1.85, 8.58, 0.74], [7.36, 1.16, 6.85], [9.73, 6.26, 7.38], [4.05, 0.93, 5.94], [4.47, 9.09, 2.6], [7.18, 2.85, 9.54], [5.69, 1.67, 3.36]], "Ti": [[10.54, 8.96, 4.49], [1.93, 0.21, 9.89]], "Zr": [[10.21, 0.13, 7.73], [3.73, 5.87, 1.3], [4.15, 3.67, 8.62], [3.4, 2.55, 0.59], [9.47, 0.86, 10.79], [7.71, 5.78, 1.1], [3.97, 7.7, 9.41], [1.98, 6.62, 3.99], [1.87, 0.45, 3.37], [2.11, 9.46, 6.52], [0.36, 5.81, 0.02], [7.21, 7.41, 4.73], [10.4, 2.86, 5.58], [9.05, 8.41, 10.44], [5.63, 0.14, 10.36], [7.69, 9.68, 2.36], [4.64, 4.42, 4.72], [6.74, 9.11, 8.14]]}}, "density": {"method": "The volume that VASP's r²SCAN+rVV10 gave after the learned potential's quench.", "known_error": "It was 4% from the measured density (root mean square) in 45 oxide glasses and dense films.", "g_per_cm3": 6.3}, "thermal_conductivity": {"method": "Calculated by the harmonic theory of Allen and Feldman, in r²SCAN+rVV10 without spin, by our plane-wave PAW DFT code. That relaxed the cell's atoms again at its volume, to 0.003 eV/Å, and found its force constants by perturbation theory, at 500 eV and Γ. They were interpolated to 4×4×4 wavevectors, with the long-ranged forces of the Born charges. A mode's diffusivity sums its couplings to the others by the heat flux, and we gave that sum's delta function a Gaussian's standard deviation of 1.1 meV, which is four spacings of the lower half of the modes. The modes have Bose–Einstein statistics, and the structure is frozen at every temperature. Anharmonicity, the long free paths of sound waves, any electrons' heat and a film's interfaces are left out.", "known_error": "It usually reads low, and it failed its check on films. For about 55 bulk oxide glasses at room temperature, it gave a median 0.8 of the measured value, and 0.65 to 1.1 for eight in ten. About a quarter of those were measured as diffusivities, which we multiplied by our own heat capacities. For 19 oxide and nitride films the median was 0.8 too, but that range was 0.5 to 1.6, and it predicted the changes between one laboratory's films no better than assuming none. In–Zn and In–Ga–Zn oxides read 0.45 to 0.75, and no oxide of Hf or Zr could be checked. Other temperatures are nearly unchecked, and the cold values can be much lower still, as Si₃N₄'s was at 100 K.", "at_300_k_w_per_m_k": 0.913, "along_x_y_and_z_at_300_k_w_per_m_k": [0.932, 0.93, 0.877], "by_temperature_w_per_m_k": {"100 K": 0.432, "150 K": 0.611, "200 K": 0.745, "250 K": 0.842, "300 K": 0.913, "400 K": 1.0, "500 K": 1.05, "600 K": 1.08}}, "dielectric_response": {"method": "Perturbation theory in r²SCAN+rVV10 by our DFT code, on a shifted 2×2×2 mesh, with the ions' part from the harmonic modes at Γ. One soft mode can dominate that part in a cell.", "known_error": "These weren't themselves checked against measurements. In 356 oxide cells both constants were a median 2% above those of a method in VASP, whose static constant erred by about 25% against measured oxides. That one was 1.6 to 1.8 times too high for five of nine films with much La or Zr, and only 0.4 to 0.6 of the four highest measured constants, those of Nb₂O₅, SrTa₂O₆, LaLuO₃ and a bismuth borate.", "electronic_dielectric_constant": 4.74, "static_dielectric_constant": 22.5, "mean_born_charges_e": {"Nb": 6.04, "O": -2.54, "Ta": 5.83, "Ti": 4.87, "Zr": 5.43}}, "run_times": ["r²SCAN+rVV10 relaxation, perturbation theory with a field and Allen–Feldman sums in our DFT code (102 atoms): 584 s on 16 vCPUs (AMD EPYC)."]}